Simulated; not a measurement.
{"formula": "CoRh2Ir", "space_group": "Cm", "property": "electric field gradients and quadrupole couplings", "method": {"name": "r²SCAN", "program": "dft", "known_error": "These runs use the DFT code's usual PAW data, as the ground state did."}, "notes": ["The gradients are for atoms at rest. Vzz is the tensor's principal value of largest size. A coupling is the size of eQVzz/h, for the isotope's tabulated quadrupole moment Q (Stone, IAEA, INDC(NDS)-0833, 2021). A site's number counts its element's sites in the structure's order.", "Spin–orbit coupling is left out, which can move the gradients at and beside Ir. In our tests it moved some heavy elements' by next to nothing, and Bi's in Bi₂Se₃ by over half.", "The remaining notes are on the crystal's structure and ground state.", "r²SCAN puts the magnetic metals Cr, Fe and Co too low in energy beside many of their compounds, so one that has been made can seem unstable, most of all where that element is among its competing phases.", "r²SCAN can give a metal moments that are too large, or that the real one lacks, and can choose the wrong order."], "caution": "Some of these results are doubtful; see the notes after them.", "values": {"sites": {"Co": {"Vzz_1e21_V_per_m2": -4.04, "asymmetry": 0.17, "isotope": "59Co", "quadrupole_coupling_size_MHz": 41.0, "highest_NQR_line_MHz": 8.76}, "Rh1": {"Vzz_1e21_V_per_m2": 0.45, "asymmetry": 0.37}, "Rh2": {"Vzz_1e21_V_per_m2": 3.32, "asymmetry": 0.31}, "Ir": {"Vzz_1e21_V_per_m2": 3.8, "asymmetry": 0.37, "Vzz_axis": "along a", "isotope": "191Ir", "quadrupole_coupling_size_MHz": 74.9, "highest_NQR_line_MHz": 38.3}}}, "structure": {"cell": {"a": 8.777, "b": 2.672, "c": 4.608, "beta": 100.39}, "sites": [["Co", "2a", 0, 0, 0], ["Rh", "2a", 0.2514, 0, 0.7575], ["Rh", "2a", 0.4973, 0, 0.4962], ["Ir", "2a", 0.7467, 0, 0.25]], "relaxed_in": "r²SCAN", "starting_structure": "a calculated one from the Alexandria database"}, "ground_state": {"method": "r²SCAN", "program": "dft", "energy_above_hull_meV_per_atom": 41, "magnetic_order": "antiferromagnetic"}, "notes_on_the_results": {"notes": ["At Ir, a coarser mesh of k-points changes the gradient by 8%.", "By Löwdin's projections in the DFT code, Ir's d orbitals hold 7.88 electrons, and dxy + dx²−y² − (dxz + dyz)/2 − dz² is −0.06, with z along the axis of Vzz. These counts move charge from anions to cations, so they compare only between sites with like neighbours, and to about 0.03 electron. A positive imbalance makes Vzz more positive, but uneven p orbitals, which aren't counted, often outweigh it.", "The gradient at Ir is less sure than the known error says.", "At Co, Rh1 and Rh2, a coarser mesh of k-points may change the gradient by up to a quarter, or by 0.04 × 10²¹ V/m² where it is small.", "The gradients are those of the magnetic state, whose order, uneven filling of the orbitals or slight distortion can give a site a gradient or an asymmetry that the structure's symmetry forbids. Where it makes a site's atoms differ, the largest is given. Vzz runs from +3.33 to +3.80 at Ir, from +0.23 to +0.45 at Rh1 and from +3.18 to +3.32 at Rh2. An NQR line leaves out the hyperfine field of that order, which would split it."]}, "run_times": {"this_property": ["r²SCAN single point with electric field gradients (16 atoms, 840 k-points, spin-polarised): 5.1 min on 16 vCPUs (Intel Xeon).", "r²SCAN single point with electric field gradients on a coarser k-mesh as a check (16 atoms, 432 k-points, spin-polarised): 3.3 min on 16 vCPUs (Intel Xeon).", "r²SCAN single point (16 atoms, 1,080 k-points, spin-polarised): 7.5 min on 16 vCPUs (Intel Xeon).", "Together these used 4.2 vCPU-hours."]}}